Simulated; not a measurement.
{"formula": "Na3Zn2AuO6", "space_group": "C2/m", "property": "Mössbauer parameters", "of": {"nucleus": "197Au"}, "method": {"name": "r²SCAN", "program": "dft", "known_error": "Those of linear gold(I) were 11 to 38% too small, and those of square-planar gold(III) up to 1.9 mm/s off, most of all where the measured one is near zero."}, "notes": ["Spin–orbit coupling is left out, which can move the gradients at and beside Au. In our tests it moved some heavy elements' by next to nothing, and Bi's in Bi₂Se₃ by over half.", "The remaining notes are on the crystal's structure and ground state.", "The gap of an oxide of Zn, Cd, In or tetravalent Sn in r²SCAN is often half the real one."], "values": {"sites": {"Au": {"isomer_shift_mm_per_s": null, "quadrupole_splitting_mm_per_s": 0.18, "Vzz_1e21_V_per_m2": 1.64, "asymmetry": 0.53, "Vzz_axis": "at 53° to its shortest bond (to O)"}}}, "structure": {"cell": {"a": 5.385, "b": 9.296, "c": 5.58, "beta": 108.96}, "sites": [["Na", "2a", 0, 0, 0], ["Na", "4g", 0, 0.3301, 0], ["Zn", "4h", 0, 0.1662, 0.5], ["Au", "2d", 0, 0.5, 0.5], ["O", "4i", 0.2516, 0, 0.705], ["O", "8j", 0.2271, 0.3411, 0.7071]], "relaxed_in": "r²SCAN", "starting_structure": "a guess, made by putting other elements into another crystal's structure, and relaxing or resizing it with learned potentials"}, "ground_state": {"method": "r²SCAN", "program": "dft", "energy_above_hull_meV_per_atom": 0, "magnetic_order": "none"}, "notes_on_the_results": {"notes": ["The parameters are for atoms at rest. Velocities are for the γ ray of 77.3 keV. The splitting has the sign of eQVzz, for the ground level's tabulated quadrupole moment Q of +547 mb (Stone, IAEA, INDC(NDS)-0833, 2021).", "At Au the isomer shift comes out as +1.38 mm/s.", "By Löwdin's projections in the DFT code, Au's d orbitals hold 8.59 electrons, and dxy + dx²−y² − (dxz + dyz)/2 − dz² is −0.07, with z along the axis of Vzz. These counts move charge from anions to cations, so they compare only between sites with like neighbours, and to about 0.03 electron. A positive imbalance makes Vzz more positive, but uneven p orbitals, which aren't counted, often outweigh it.", "The isomer shift is against a source in Pt, from the density at the nucleus by a straight line that is fitted to the measured shifts of 12 sites. It misses those by nearly a fifth of their range, so the shift isn't given as a value."]}, "run_times": {"this_property": ["r²SCAN single point with electric field gradients (12 atoms, 288 k-points): 40 s on 4 vCPUs (Intel Xeon).", "r²SCAN single point (12 atoms, 288 k-points): 34 s on 4 vCPUs (Intel Xeon).", "Together these used 4.9 vCPU-minutes."]}}